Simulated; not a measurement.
{"pair": "Rh–Re", "atomic_numbers": [45, 75], "series": ["Short-range repulsion between Rh and another atom", "Short-range repulsion between Re and another atom"], "about": "The energy of two neutral atoms as they're pushed together, over that of the separate atoms in the same method. It sets how an ion scatters and slows in plasma etching, sputtering and implantation. Each value is that of the lowest electronic state found with the nuclei at rest. A real collision can be too fast to stay in that state, and can eject electrons, and in a solid the neighbours change the last few eV.", "method": "All-electron calculations in PySCF, spin-unrestricted, with scalar relativity (spin-free X2C), Gaussian nuclei, density fitting and no spin–orbit coupling. The basis is Dyall's uncontracted all-electron triple-zeta one, to which we added even-tempered diffuse functions, and d and f functions in its gaps. It has no counterpoise correction. Of the functionals, r²SCAN is the main one, and only ωB97M-V has a term for dispersion.", "search": "At each distance r²SCAN searched the spins and the numbers of filled σ, π, δ and φ orbitals, in the like double-zeta basis, with real orbitals and the symmetry C2v. It moved one electron at a time, tried the neighbouring distances' configurations and orbitals, and tried opposite spins on the two atoms. The other methods ranked up to twelve of its configurations within 2 eV of its lowest, in that basis. Its own lowest few and each of theirs were then run in the triple-zeta basis, where each method gives its lowest. They all start from r²SCAN's orbitals, so they can miss a state that it puts higher or lacks, as where Hartree–Fock would part the two spins further, or slide into another of the same symmetry. No solution's stability was tested, so one may be a saddle point, and too high. For each free atom, up to eight within 2 eV were run in every method. A d-block atom was also run from every high-spin filling of its s and d orbitals, and of their hybrids. Under about 100 eV, Hartree–Fock then made a like search of its own for the pair, and gives the lower of its two results. MP2 and CCSD(T) weren't run on that search's states.", "correlated_methods": "CCSD(T) is unrestricted MP2 in the triple-zeta basis, plus the difference between CCSD(T) and MP2 in the double-zeta one, without its highest empty orbitals. For the pair it's the lowest over the configurations that are lowest in r²SCAN, ωB97M-V or MP2. A run with an amplitude over 0.6 has broken down, and isn't counted, for the pair or for an atom. CCSD(T) also needs the same Hartree–Fock determinant in both bases. So under 100 eV it isn't given where a jump in the difference between their MP2 correlation energies suggests otherwise, as at about 0.2% of points. MP2 and CCSD(T) correlate the outer 16 of the 120 electrons, and are given only at distances where a gap still lies between those and the rest. In MP2 tests of four heavy pairs that freeze shallow shells, that raised the repulsion by up to 4% at 20 to 110 eV, and by up to 16% at a few eV.", "formulas": "ZBL, Kr–C and Molière aren't calculations of this pair. They're the general screened Coulomb formulas that simulators of sputtering and implantation use, with the last two on Firsov's screening length, as in SDTrimSP's manual (Mutzke et al., report IPP 2019-02).", "numerical_checks": "A sample of 89 pairs was searched again, about twice as widely. Atoms with open d shells are the hardest to search, and there is one such atom in 39 of those pairs, and two in 14. Of the sample's 1845 distances, the second search was over 0.05 eV lower at 5 (at worst by 0.08 eV, for Mg–La at 2.2 Å, or 4% of its energy of 2.11 eV), and the first at 4 (at worst by 0.12 eV, for Br–Zr at 2 Å, or 7.1% of its energy of -1.67 eV). At 24 test geometries of 12 pairs, a much finer grid, exact integrals on the same density, and dropping fewer nearly dependent functions each moved r²SCAN's repulsion by at most 0.004 eV, and at most 0.7%.", "lab_check": "This sort of pair hasn't been checked against measurements, which we have only for pairs of noble gases. Pairs of noble gases missed our check against 26 curves of 14 pairs, which were fitted to the scattering of fast beams between 1954 and 1974, and mostly come from one review (Leonas, Sov. Phys. Usp. 15, 266 (1973)). At the middles of those curves, from 0.4 to 78 eV, r²SCAN's closest approach is off by a mean 5.4% (the mark was 5%, the signed mean is +3.7% and the worst 13%), CCSD(T)'s by 5.4% and the ZBL formula's by 9.7%. In its changes between pairs, of a mean 0.61 Å, r²SCAN is off by 21% (the mark was a third), with the right sign in 219 of the 222 over 0.1 Å.", "doubts": ["All the methods lack spin–orbit coupling, which is strong in Re. In rough tests of six pairs with W, Pt, Pb or Bi (smeared r²SCAN without spin, in the double-zeta basis), it raised the repulsion by 8 to 48% at 2 to 5 eV, and moved it by up to 5% near 35 eV, and by at most 0.6% over 200 eV. So the last few eV are probably too low, and the free atom's spin needn't be the real one's.", "Some of these results are doubtful; see the notes after them."], "free_atoms_in_r²SCAN": {"Rh": {"spin": 3, "highest_filled_level_eV": -4.94, "spin_in_other_methods": {"LDA": 1}}, "Re": {"spin": 5, "highest_filled_level_eV": -4.91}}, "energies_eV": [{"distance_Å": 0.4, "r²SCAN": 7624.2, "LDA": 7604.1, "PBE0": 7619.4, "ωB97M-V": 7624.1, "Hartree–Fock": 7632.7, "MP2": 7629.7, "CCSD(T)": 7630.2, "ZBL": 8338.2, "Kr–C": 7349.1, "Molière": 8849.0}, {"distance_Å": 0.45, "r²SCAN": 5281.5, "LDA": 5265.6, "PBE0": 5277.8, "ωB97M-V": 5281.3, "Hartree–Fock": 5286.9, "ZBL": 5884.0, "Kr–C": 5125.6, "Molière": 6414.6}, {"distance_Å": 0.5, "r²SCAN": 3727.9, "LDA": 3715.2, "PBE0": 3725.3, "ωB97M-V": 3728.2, "Hartree–Fock": 3732.5, "ZBL": 4247.5, "Kr–C": 3655.7, "Molière": 4720.8}, {"distance_Å": 0.6, "r²SCAN": 2003.8, "LDA": 1994.6, "PBE0": 2002.4, "ωB97M-V": 2004.6, "Hartree–Fock": 2008.0, "ZBL": 2333.2, "Kr–C": 1960.8, "Molière": 2640.5}, {"distance_Å": 0.7, "r²SCAN": 1144.5, "LDA": 1137.4, "PBE0": 1143.8, "ωB97M-V": 1145.7, "Hartree–Fock": 1149.6, "ZBL": 1351.1, "Kr–C": 1109.1, "Molière": 1522.1}, {"distance_Å": 0.8, "r²SCAN": 664.9, "LDA": 659.1, "PBE0": 664.6, "ωB97M-V": 665.9, "Hartree–Fock": 669.9, "ZBL": 813.9, "Kr–C": 651.5, "Molière": 896.3}, {"distance_Å": 0.9, "r²SCAN": 390.3, "LDA": 385.8, "PBE0": 390.2, "ωB97M-V": 391.3, "Hartree–Fock": 395.0, "ZBL": 506.0, "Kr–C": 393.3, "Molière": 536.2}, {"distance_Å": 1.0, "r²SCAN": 232.5, "LDA": 228.8, "PBE0": 232.6, "ωB97M-V": 233.5, "Hartree–Fock": 236.8, "ZBL": 323.0, "Kr–C": 242.1, "Molière": 324.8}, {"distance_Å": 1.1, "r²SCAN": 139.9, "LDA": 136.5, "PBE0": 140.0, "ωB97M-V": 140.7, "Hartree–Fock": 144.3, "MP2": 141.2, "CCSD(T)": 142.1, "ZBL": 211.1, "Kr–C": 151.3, "Molière": 198.8}, {"distance_Å": 1.2, "r²SCAN": 83.65, "LDA": 80.43, "PBE0": 83.81, "ωB97M-V": 84.42, "Hartree–Fock": 88.99, "MP2": 84.47, "CCSD(T)": 85.5, "ZBL": 140.8, "Kr–C": 95.63, "Molière": 122.7}, {"distance_Å": 1.3, "r²SCAN": 49.0, "LDA": 45.9, "PBE0": 49.25, "ωB97M-V": 49.8, "Hartree–Fock": 54.99, "MP2": 49.27, "CCSD(T)": 50.55, "ZBL": 95.78, "Kr–C": 60.97, "Molière": 76.21}, {"distance_Å": 1.4, "r²SCAN": 27.75, "LDA": 24.75, "PBE0": 28.11, "ωB97M-V": 28.61, "Hartree–Fock": 34.15, "MP2": 27.57, "CCSD(T)": 29.08, "ZBL": 66.26, "Kr–C": 39.16, "Molière": 47.64}, {"distance_Å": 1.5, "r²SCAN": 14.84, "LDA": 11.93, "PBE0": 15.31, "ωB97M-V": 15.8, "Hartree–Fock": 21.63, "MP2": 14.28, "CCSD(T)": 16.01, "ZBL": 46.56, "Kr–C": 25.29, "Molière": 29.93}, {"distance_Å": 1.6, "r²SCAN": 7.12, "LDA": 4.291, "PBE0": 7.693, "ωB97M-V": 8.193, "Hartree–Fock": 14.28, "MP2": 6.246, "CCSD(T)": 8.171, "ZBL": 33.18, "Kr–C": 16.42, "Molière": 18.89}, {"distance_Å": 1.8, "r²SCAN": 0.064, "LDA": -2.556, "PBE0": 0.869, "ωB97M-V": 1.431, "Hartree–Fock": 7.0, "MP2": -1.099, "CCSD(T)": 1.021, "ZBL": 17.46, "Kr–C": 7.003, "Molière": 7.607}, {"distance_Å": 2.0, "r²SCAN": -2.4, "LDA": -4.59, "PBE0": -1.683, "ωB97M-V": -1.157, "Hartree–Fock": 3.466, "MP2": -1.5, "CCSD(T)": -1.312, "ZBL": 9.552, "Kr–C": 3.026, "Molière": 3.102}, {"distance_Å": 2.2, "r²SCAN": -2.903, "LDA": -4.785, "PBE0": -2.236, "ωB97M-V": -1.815, "Hartree–Fock": 1.669, "MP2": -2.492, "CCSD(T)": -2.001, "ZBL": 5.379, "Kr–C": 1.321, "Molière": 1.278}], "closest_approach": {"about": "The turning point of a head-on collision with that energy in the centre-of-mass frame, by interpolating each method's energies.", "values": [{"energy_eV": 1, "distance_Å": {"r²SCAN": 1.757, "LDA": 1.67, "PBE0": 1.793, "ωB97M-V": 1.822, "MP2": 1.697, "CCSD(T)": 1.801, "ZBL": 2.826, "Kr–C": 2.268, "Molière": 2.256}, "formulas'_errors_in_%_of_r²SCAN's_distance": {"ZBL": 60.9, "Kr–C": 29.1, "Molière": 28.4}, "of_the_methods_but_Hartree–Fock": {"spread_in_%_of_r²SCAN's_distance": 8.7, "against_ZBL": "all stop the atoms closer together"}}, {"energy_eV": 3, "distance_Å": {"r²SCAN": 1.69, "LDA": 1.625, "PBE0": 1.713, "ωB97M-V": 1.732, "Hartree–Fock": 2.04, "MP2": 1.654, "CCSD(T)": 1.718, "ZBL": 2.412, "Kr–C": 2.002, "Molière": 2.007}, "formulas'_errors_in_%_of_r²SCAN's_distance": {"ZBL": 42.7, "Kr–C": 18.5, "Molière": 18.8}, "of_the_methods_but_Hartree–Fock": {"spread_in_%_of_r²SCAN's_distance": 6.4, "against_ZBL": "all stop the atoms closer together"}}, {"energy_eV": 10, "distance_Å": {"r²SCAN": 1.556, "LDA": 1.521, "PBE0": 1.563, "ωB97M-V": 1.57, "Hartree–Fock": 1.697, "MP2": 1.547, "CCSD(T)": 1.571, "ZBL": 1.984, "Kr–C": 1.716, "Molière": 1.74}, "formulas'_errors_in_%_of_r²SCAN's_distance": {"ZBL": 27.5, "Kr–C": 10.3, "Molière": 11.8}, "of_the_methods_but_Hartree–Fock": {"spread_in_%_of_r²SCAN's_distance": 3.2, "against_ZBL": "all stop the atoms closer together"}}, {"energy_eV": 30, "distance_Å": {"r²SCAN": 1.387, "LDA": 1.37, "PBE0": 1.389, "ωB97M-V": 1.392, "Hartree–Fock": 1.428, "MP2": 1.386, "CCSD(T)": 1.395, "ZBL": 1.63, "Kr–C": 1.461, "Molière": 1.499}, "formulas'_errors_in_%_of_r²SCAN's_distance": {"ZBL": 17.6, "Kr–C": 5.3, "Molière": 8.1}, "of_the_methods_but_Hartree–Fock": {"spread_in_%_of_r²SCAN's_distance": 1.8, "against_ZBL": "all stop the atoms closer together"}}, {"energy_eV": 100, "distance_Å": {"r²SCAN": 1.166, "LDA": 1.159, "PBE0": 1.166, "ωB97M-V": 1.167, "Hartree–Fock": 1.176, "MP2": 1.168, "CCSD(T)": 1.17, "ZBL": 1.289, "Kr–C": 1.19, "Molière": 1.243}, "formulas'_errors_in_%_of_r²SCAN's_distance": {"ZBL": 10.6, "Kr–C": 2.1, "Molière": 6.6}, "of_the_methods_but_Hartree–Fock": {"spread_in_%_of_r²SCAN's_distance": 0.9, "against_ZBL": "all stop the atoms closer together"}}, {"energy_eV": 300, "distance_Å": {"r²SCAN": 0.95, "LDA": 0.948, "PBE0": 0.951, "ωB97M-V": 0.951, "Hartree–Fock": 0.953, "ZBL": 1.017, "Kr–C": 0.955, "Molière": 1.016}, "formulas'_errors_in_%_of_r²SCAN's_distance": {"ZBL": 7.0, "Kr–C": 0.5, "Molière": 6.9}, "of_the_methods_but_Hartree–Fock": {"spread_in_%_of_r²SCAN's_distance": 0.3, "against_ZBL": "all stop the atoms closer together"}}, {"energy_eV": 1000, "distance_Å": {"r²SCAN": 0.725, "LDA": 0.723, "PBE0": 0.725, "ωB97M-V": 0.725, "Hartree–Fock": 0.726, "ZBL": 0.759, "Kr–C": 0.719, "Molière": 0.779}, "formulas'_errors_in_%_of_r²SCAN's_distance": {"ZBL": 4.7, "Kr–C": -0.8, "Molière": 7.5}, "of_the_methods_but_Hartree–Fock": {"spread_in_%_of_r²SCAN's_distance": 0.2, "against_ZBL": "all stop the atoms closer together"}}, {"energy_eV": 3000, "distance_Å": {"r²SCAN": 0.533, "LDA": 0.533, "PBE0": 0.533, "ωB97M-V": 0.533, "Hartree–Fock": 0.534, "ZBL": 0.557, "Kr–C": 0.531, "Molière": 0.578}, "formulas'_errors_in_%_of_r²SCAN's_distance": {"ZBL": 4.4, "Kr–C": -0.5, "Molière": 8.3}, "of_the_methods_but_Hartree–Fock": {"spread_in_%_of_r²SCAN's_distance": 0.1, "against_ZBL": "all stop the atoms closer together"}}]}, "momentum_transfer_cross_section": {"about": "The classical scattering integral of 1 − cos θ over the impact area, at that energy in the centre-of-mass frame, by our own quadrature. A calculated curve counts only where it's positive, so the pair's attraction is left out. The nuclear stopping is the energy that the moving atom loses to one at rest, integrated over the impact area, and so is that area times half its loss in a head-on collision. It's for the elements' mean masses, and leaves out electronic stopping.", "values": [{"energy_eV": 100, "area_Å²": {"r²SCAN": 4.79, "LDA": 4.74, "PBE0": 4.79, "ωB97M-V": 4.8, "MP2": 4.82, "CCSD(T)": 4.82, "ZBL": 5.99, "Kr–C": 5.03, "Molière": 5.42}, "formulas'_errors_in_%_of_r²SCAN's_area": {"ZBL": 25.0, "Kr–C": 5.0, "Molière": 13.0}, "nuclear_stopping": {"Rh on Re": {"energy_in_the_laboratory_eV": 155, "eV_Å²": {"r²SCAN": 341.0, "ZBL": 426.0}}, "Re on Rh": {"energy_in_the_laboratory_eV": 281, "eV_Å²": {"r²SCAN": 617.0, "ZBL": 772.0}}}}, {"energy_eV": 300, "area_Å²": {"r²SCAN": 3.28, "LDA": 3.26, "PBE0": 3.28, "ωB97M-V": 3.28, "ZBL": 3.8, "Kr–C": 3.32, "Molière": 3.71}, "formulas'_errors_in_%_of_r²SCAN's_area": {"ZBL": 15.8, "Kr–C": 1.4, "Molière": 13.1}, "nuclear_stopping": {"Rh on Re": {"energy_in_the_laboratory_eV": 466, "eV_Å²": {"r²SCAN": 700.0, "ZBL": 811.0}}, "Re on Rh": {"energy_in_the_laboratory_eV": 843, "eV_Å²": {"r²SCAN": 1270.0, "ZBL": 1470.0}}}}, {"energy_eV": 1000, "area_Å²": {"r²SCAN": 1.97, "LDA": 1.97, "PBE0": 1.97, "ωB97M-V": 1.97, "ZBL": 2.17, "Kr–C": 1.95, "Molière": 2.26}, "formulas'_errors_in_%_of_r²SCAN's_area": {"ZBL": 10.3, "Kr–C": -1.2, "Molière": 14.7}, "nuclear_stopping": {"Rh on Re": {"energy_in_the_laboratory_eV": 1553, "eV_Å²": {"r²SCAN": 1400.0, "ZBL": 1550.0}}, "Re on Rh": {"energy_in_the_laboratory_eV": 2809, "eV_Å²": {"r²SCAN": 2540.0, "ZBL": 2800.0}}}}, {"energy_eV": 3000, "area_Å²": {"r²SCAN": 1.12, "LDA": 1.11, "PBE0": 1.12, "ωB97M-V": 1.12, "ZBL": 1.21, "Kr–C": 1.1, "Molière": 1.3}, "formulas'_errors_in_%_of_r²SCAN's_area": {"ZBL": 8.7, "Kr–C": -1.6, "Molière": 16.7}, "nuclear_stopping": {"Rh on Re": {"energy_in_the_laboratory_eV": 4658, "eV_Å²": {"r²SCAN": 2390.0, "ZBL": 2590.0}}, "Re on Rh": {"energy_in_the_laboratory_eV": 8428, "eV_Å²": {"r²SCAN": 4320.0, "ZBL": 4690.0}}}}]}, "electronic_states": {"about": "In r²SCAN. The screening is the energy as a share of the bare nuclei's repulsion. The spin is the excess of electrons with one spin over those with the other, or 2S. Where S² is well over S(S + 1), the determinant mixes several spin states, and its spin needn't be the true ground state's. Other methods' spins are given where their lowest configuration's differs. A dipole is positive if the second atom's end is. The next configuration's energy is over the lowest's, and is given only where one that was run lies within 1 eV. It has to differ in its numbers of σ, π, δ or φ electrons, or of doubly filled orbitals.", "values": [{"distance_Å": 0.4, "screening": 0.0628, "electrons": "42 σ, 50 π, 24 δ, 4 φ", "spin": 4, "S²": 6.01, "highest_filled_level_eV": -4.32, "dipole_D": 0.69, "next_configuration_eV": 0.9, "starts_tried": 22}, {"distance_Å": 0.45, "screening": 0.0489, "electrons": "43 σ, 50 π, 23 δ, 4 φ", "spin": 4, "S²": 6.01, "highest_filled_level_eV": -3.95, "dipole_D": 0.61, "next_configuration_eV": 0.25, "starts_tried": 30}, {"distance_Å": 0.5, "screening": 0.0384, "electrons": "43 σ, 50 π, 23 δ, 4 φ", "spin": 4, "S²": 6.01, "highest_filled_level_eV": -3.34, "dipole_D": 0.27, "next_configuration_eV": 0.61, "starts_tried": 34}, {"distance_Å": 0.6, "screening": 0.0247, "electrons": "44 σ, 50 π, 22 δ, 4 φ", "spin": 6, "S²": 12.0, "highest_filled_level_eV": -4.19, "dipole_D": 0.68, "next_configuration_eV": 0.68, "starts_tried": 20}, {"distance_Å": 0.7, "screening": 0.0165, "electrons": "44 σ, 50 π, 22 δ, 4 φ", "spin": 6, "S²": 12.0, "highest_filled_level_eV": -4.65, "dipole_D": -0.02, "starts_tried": 22}, {"distance_Å": 0.8, "screening": 0.0109, "electrons": "44 σ, 50 π, 22 δ, 4 φ", "spin": 4, "S²": 6.36, "highest_filled_level_eV": -4.46, "dipole_D": 0.74, "spin_in_other_methods": {"Hartree–Fock": 6}, "next_configuration_eV": 0.1, "starts_tried": 25}, {"distance_Å": 0.9, "screening": 0.00723, "electrons": "44 σ, 50 π, 22 δ, 4 φ", "spin": 4, "S²": 6.18, "highest_filled_level_eV": -4.61, "dipole_D": 0.85, "spin_in_other_methods": {"Hartree–Fock": 6}, "next_configuration_eV": 0.37, "starts_tried": 24}, {"distance_Å": 1.0, "screening": 0.00478, "electrons": "44 σ, 50 π, 22 δ, 4 φ", "spin": 4, "S²": 6.16, "highest_filled_level_eV": -4.5, "dipole_D": 0.76, "spin_in_other_methods": {"Hartree–Fock": 6}, "next_configuration_eV": 0.26, "starts_tried": 21}, {"distance_Å": 1.1, "screening": 0.00317, "electrons": "45 σ, 49 π, 22 δ, 4 φ", "spin": 4, "S²": 6.01, "highest_filled_level_eV": -4.46, "dipole_D": 0.27, "spin_in_other_methods": {"Hartree–Fock": 6}, "next_configuration_eV": 0.08, "starts_tried": 22}, {"distance_Å": 1.2, "screening": 0.00207, "electrons": "45 σ, 48 π, 23 δ, 4 φ", "spin": 2, "S²": 2.01, "highest_filled_level_eV": -3.5, "dipole_D": -0.13, "spin_in_other_methods": {"Hartree–Fock": 6}, "next_configuration_eV": 0.25, "starts_tried": 44}, {"distance_Å": 1.3, "screening": 0.00131, "electrons": "45 σ, 48 π, 23 δ, 4 φ", "spin": 2, "S²": 2.01, "highest_filled_level_eV": -3.72, "dipole_D": -0.2, "next_configuration_eV": 0.65, "starts_tried": 44}, {"distance_Å": 1.4, "screening": 0.000799, "electrons": "45 σ, 48 π, 23 δ, 4 φ", "spin": 2, "S²": 2.01, "highest_filled_level_eV": -3.89, "dipole_D": -0.06, "next_configuration_eV": 0.35, "starts_tried": 37}, {"distance_Å": 1.5, "screening": 0.000458, "electrons": "45 σ, 48 π, 23 δ, 4 φ", "spin": 2, "S²": 2.01, "highest_filled_level_eV": -3.98, "dipole_D": 0.21, "next_configuration_eV": 0.36, "starts_tried": 38}, {"distance_Å": 1.6, "screening": 0.000234, "electrons": "45 σ, 48 π, 23 δ, 4 φ", "spin": 2, "S²": 2.01, "highest_filled_level_eV": -4.02, "dipole_D": 0.47, "next_configuration_eV": 0.35, "starts_tried": 38}, {"distance_Å": 1.8, "screening": 2.39e-06, "electrons": "45 σ, 49 π, 22 δ, 4 φ", "spin": 4, "S²": 6.04, "highest_filled_level_eV": -4.11, "dipole_D": 0.92, "spin_in_other_methods": {"LDA": 2, "PBE0": 2, "ωB97M-V": 2, "MP2": 2, "CCSD(T)": 2}, "next_configuration_eV": 0.06, "starts_tried": 40}, {"distance_Å": 2.0, "screening": -9.88e-05, "electrons": "44 σ, 50 π, 22 δ, 4 φ", "spin": 4, "S²": 6.27, "highest_filled_level_eV": -3.87, "dipole_D": -1.02, "next_configuration_eV": 0.08, "starts_tried": 43}, {"distance_Å": 2.2, "screening": -0.000131, "electrons": "44 σ, 50 π, 22 δ, 4 φ", "spin": 4, "S²": 6.46, "highest_filled_level_eV": -4.28, "dipole_D": -0.55, "spin_in_other_methods": {"Hartree–Fock": 6, "MP2": 2}, "next_configuration_eV": 0.29, "starts_tried": 42}]}, "convergence_with_the_basis": [{"distance_Å": 0.5, "r²SCAN_eV": {"double_zeta": 3759.9, "triple_zeta": 3727.9, "quadruple_zeta": 3719.7}, "triple_over_quadruple_in_%": 0.2}, {"distance_Å": 1.0, "r²SCAN_eV": {"double_zeta": 237.3, "triple_zeta": 232.5, "quadruple_zeta": 230.5}, "triple_over_quadruple_in_%": 0.9}, {"distance_Å": 1.4, "r²SCAN_eV": {"double_zeta": 28.8, "triple_zeta": 27.75, "quadruple_zeta": 27.44}, "triple_over_quadruple_in_%": 1.1}, {"distance_Å": 1.6, "r²SCAN_eV": {"double_zeta": 7.691, "triple_zeta": 7.12, "quadruple_zeta": 6.995}, "triple_over_quadruple_in_%": 1.8}], "against_VASP": {"about": "How close VASP's PAW files can come. These are other runs than those above: r²SCAN without spin and with Fermi smearing of 0.3 eV, for the pair and its atoms, so that both codes treat spin and occupations alike. The values are free energies. VASP had its PBE-made files, a cubic box of 11 Å and the stated cutoff. Its error is against PySCF with all electrons, and includes those of its frozen cores, its overlapping spheres, its cutoff and its box, and that of PySCF's basis. The box's reached 3.5% in tests with Cs, at 3 eV. VASP's error is given as a percentage only where the all-electron repulsion is over 3 eV. A null is a run that didn't converge or finish, as VASP's may not where its spheres overlap far.", "values": [{"distance_Å": 1.1, "all_electrons_eV": 136.3, "VASP_eV": {"Rh and Re at 400 eV": 40.94, "Rh_pv and Re_pv at 400 eV": 156.7, "Rh_sv_GW and Re_sv_GW at 900 eV": 150.1}, "error_in_%": {"Rh and Re at 400 eV": -70.0, "Rh_pv and Re_pv at 400 eV": 14.9, "Rh_sv_GW and Re_sv_GW at 900 eV": 10.1}}, {"distance_Å": 1.2, "all_electrons_eV": 80.05, "VASP_eV": {"Rh and Re at 400 eV": 22.86, "Rh_pv and Re_pv at 400 eV": 96.37, "Rh_sv_GW and Re_sv_GW at 900 eV": 87.75}, "error_in_%": {"Rh and Re at 400 eV": -71.4, "Rh_pv and Re_pv at 400 eV": 20.4, "Rh_sv_GW and Re_sv_GW at 900 eV": 9.6}}, {"distance_Å": 1.3, "all_electrons_eV": 45.52, "VASP_eV": {"Rh and Re at 400 eV": 12.5, "Rh_pv and Re_pv at 400 eV": 57.05, "Rh_sv_GW and Re_sv_GW at 900 eV": 49.23}, "error_in_%": {"Rh and Re at 400 eV": -72.5, "Rh_pv and Re_pv at 400 eV": 25.3, "Rh_sv_GW and Re_sv_GW at 900 eV": 8.2}}, {"distance_Å": 1.4, "all_electrons_eV": 24.32, "VASP_eV": {"Rh and Re at 400 eV": 6.605, "Rh_pv and Re_pv at 400 eV": 31.75, "Rh_sv_GW and Re_sv_GW at 900 eV": 25.92}, "error_in_%": {"Rh and Re at 400 eV": -72.8, "Rh_pv and Re_pv at 400 eV": 30.6, "Rh_sv_GW and Re_sv_GW at 900 eV": 6.6}}, {"distance_Å": 1.5, "all_electrons_eV": 11.44, "VASP_eV": {"Rh and Re at 400 eV": 2.5, "Rh_pv and Re_pv at 400 eV": 15.97, "Rh_sv_GW and Re_sv_GW at 900 eV": 12.1}, "error_in_%": {"Rh and Re at 400 eV": -78.2, "Rh_pv and Re_pv at 400 eV": 39.6, "Rh_sv_GW and Re_sv_GW at 900 eV": 5.8}}, {"distance_Å": 1.6, "all_electrons_eV": 3.743, "VASP_eV": {"Rh and Re at 400 eV": -0.69, "Rh_pv and Re_pv at 400 eV": 6.411, "Rh_sv_GW and Re_sv_GW at 900 eV": 4.041}, "error_in_%": {"Rh and Re at 400 eV": -118.4, "Rh_pv and Re_pv at 400 eV": 71.3, "Rh_sv_GW and Re_sv_GW at 900 eV": 8.0}}, {"distance_Å": 1.8, "all_electrons_eV": -3.293, "VASP_eV": {"Rh and Re at 400 eV": -4.408, "Rh_pv and Re_pv at 400 eV": -2.425, "Rh_sv_GW and Re_sv_GW at 900 eV": -3.207}}, {"distance_Å": 2.0, "all_electrons_eV": -5.274, "VASP_eV": {"Rh and Re at 400 eV": -5.58, "Rh_pv and Re_pv at 400 eV": -5.005, "Rh_sv_GW and Re_sv_GW at 900 eV": -5.247}}, {"distance_Å": 2.2, "all_electrons_eV": -5.307, "VASP_eV": {"Rh and Re at 400 eV": -5.384, "Rh_pv and Re_pv at 400 eV": -5.222, "Rh_sv_GW and Re_sv_GW at 900 eV": -5.291}}, {"distance_Å": 2.4, "all_electrons_eV": -4.614, "VASP_eV": {"Rh and Re at 400 eV": -4.635, "Rh_pv and Re_pv at 400 eV": -4.578, "Rh_sv_GW and Re_sv_GW at 900 eV": -4.597}}]}, "notes_on_the_results": {"doubts": ["At 2, 2.2 Å a coupled-cluster amplitude is over 0.25, so one determinant describes the pair poorly, and MP2 and CCSD(T) are less sure there.", "At 1.5, 1.6, 1.8 Å MP2 is over 1.5 eV and over 10% from CCSD(T), so its second order isn't enough there."]}, "run_times": ["a free atom's levels in PySCF, in r²SCAN and then Hartree–Fock, to choose its frozen core, 2 runs (1 atoms): 19 to 23 s each on 16 vCPUs (AMD EPYC).", "all-electron runs of a free atom in PySCF: a search of its configurations in r²SCAN, and then LDA, PBE0, ωB97M-V, Hartree–Fock, MP2 and CCSD(T), 2 runs (1 atoms): 109 to 161 s each on 16 vCPUs (AMD EPYC).", "all-electron runs of the pair at each distance in PySCF: a search of its configurations in r²SCAN, and then LDA, PBE0, ωB97M-V, Hartree–Fock, MP2 and CCSD(T) (2 atoms): 13,971 s on 32 vCPUs (AMD EPYC).", "a search of the pair's configurations, in all-electron Hartree–Fock in PySCF (2 atoms): 6,940 s on 32 vCPUs (AMD EPYC).", "all-electron runs of a free atom in PySCF, from each high-spin filling of its s and d orbitals: r²SCAN, LDA, PBE0, ωB97M-V, Hartree–Fock, MP2 and CCSD(T), 2 runs (1 atoms): 150 to 212 s each on 16 vCPUs (AMD EPYC, Intel Xeon).", "all-electron r²SCAN single points without spin in PySCF, of the pair and its atoms (2 atoms): 749 s on 16 vCPUs (AMD EPYC)."]}